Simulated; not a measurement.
{"formula": "La6N3S4Br", "space_group": "Pnma", "property": "effective masses", "method": {"name": "r²SCAN without spin–orbit coupling or phonons, as the bare bands' conductivity masses, averaged over each edge's carriers at 300 K", "program": "The DFT code and BoltzTraP2 26.3.1", "known_error": "In our tests against HSE06 with spin–orbit coupling, r²SCAN's mean masses were 8% off for the electrons of 12 semiconductors and 13% off for the holes of nine, which were mostly too light."}, "notes": ["A carrier's mass is the harmonic mean over directions.", "The distance to the next band is the least at one k-point, among the states within 0.1 eV of the edge.", "Spin–orbit coupling splits a degenerate valence top, and can make the holes' density-of-states mass lighter.", "Values are capped at 50 mₑ. A heavier mass is only rough, and the interpolation's noise can make it far too light.", "Coordinates of k are in the reciprocal axes of the conventional cell.", "The remaining notes are on the crystal's structure and ground state.", "The gap in r²SCAN is typically 20 to 30% too narrow, by our tests."], "structure": {"cell": {"a": 11.695, "b": 4.112, "c": 27.915}, "sites": [["La", "4c", 0.059, 0.25, 0.0782], ["La", "4c", 0.0588, 0.25, 0.8083], ["La", "4c", 0.0992, 0.25, 0.5364], ["La", "4c", 0.1264, 0.25, 0.2831], ["La", "4c", 0.2512, 0.25, 0.6718], ["La", "4c", 0.2544, 0.25, 0.9369], ["N", "4c", 0.3844, 0.25, 0.7377], ["N", "4c", 0.4017, 0.25, 0.986], ["N", "4c", 0.4348, 0.25, 0.6263], ["S", "4c", 0.2945, 0.25, 0.1026], ["S", "4c", 0.3133, 0.25, 0.3637], ["S", "4c", 0.3551, 0.25, 0.4958], ["S", "4c", 0.3663, 0.25, 0.2362], ["Br", "4c", 0.46, 0.25, 0.8624]], "relaxed_in": "r²SCAN", "starting_structure": "a measured one from the Crystallography Open Database"}, "values": {"electron_mass_mₑ": 1.9, "electron_masses_by_direction_mₑ": {"along a": 1.4, "along b": 1.4, "along c": 5.7}, "electron_density_of_states_mass_mₑ": 1.9, "effective_density_of_conduction_states_at_300_K_per_cm3": 6.4e+19, "conduction_bottom_at": "Γ", "distance_to_the_next_conduction_band_eV": 0.0, "hole_mass_mₑ": 2.5, "hole_masses_by_direction_mₑ": {"along b": 0.92, "along a": 7.5, "along c": "over 50"}, "hole_density_of_states_mass_mₑ": 4.5, "effective_density_of_valence_states_at_300_K_per_cm3": 2.4e+20, "valence_top_at": "zone-boundary point k = (0, 0.5, 0.5)", "distance_to_the_next_valence_band_eV": 0.0}, "ground_state": {"method": "r²SCAN", "program": "dft", "energy_above_hull_meV_per_atom": 0, "magnetic_order": "none"}, "notes_on_the_results": {"notes": ["Holes, whose edge lies at the zone-boundary point k = (0, 0.5, 0.5): 0.92 mₑ along b, 7.52 along a and 270 along c, with a harmonic mean of 2.46. Their density-of-states mass, with all bands and valleys, is 4.51 mₑ. Two bands meet at the edge, to within 5 meV."]}, "run_times": {"this_property": ["r²SCAN single point with band energies, 7 runs (56 atoms, 10 k-points): from 17 s (bands at 1 k-point) to 7.0 min (bands at 320 k-points) on 16 vCPUs (AMD EPYC), summing to 20 min.", "BoltzTraP2, band interpolation and Boltzmann transport (56 atoms, 16 bands, 321 irreducible k-points): 6 s on 4 vCPUs (AMD EPYC).", "Together these used 5.4 vCPU-hours."]}}